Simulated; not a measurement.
{"formula": "Y3Al5O12", "space_group": "Ia-3d", "property": "Seebeck coefficient against doping and temperature", "of": {"carriers": "holes"}, "method": {"name": "Boltzmann equation at a constant relaxation time, on r²SCAN's bands with spin–orbit coupling", "program": "The DFT code and BoltzTraP2 26.3.1", "known_error": "In our only tests with gaps over 1 eV in r²SCAN, on three oxides and TiCoSb, whose gaps reach 2.2 eV, it fell short of all 14 measured coefficients, typically by a third."}, "notes": ["BoltzTraP2 interpolated the bands from 19 k-points that symmetry leaves distinct, and misses further points near the edges by about 4 meV.", "Each mass is that of one parabolic band with as many holes and the same conductivity or Seebeck coefficient.", "While one sign of carrier conducts, the coefficient depends on how the relaxation time changes with energy, and not on its length. The second set of values has scattering in proportion to the density of states, which in doped crystals missed measurements by more, nearly always falling short, and sometimes had the wrong sign.", "Doping only moves the Fermi level in the static crystal's bands, which is crude at 10²¹ per cm³. Phonon drag and polarons are left out, and whether the crystal can be so doped or so heated isn't calculated.", "The remaining notes are on the crystal's structure and ground state.", "The gap in r²SCAN is typically 20 to 30% too narrow, by our tests."], "caution": "Some of these results are doubtful; see the notes after them.", "values": {"net_doping_per_cm3": [1e+18, 1e+19, 1e+20, 1e+21], "seebeck_coefficient_microvolt_per_K": {"300 K": [683, 485, 291, 116], "600 K": [778, 579, 382, 190], "900 K": [829, 631, 433, 238]}, "seebeck_coefficient_with_scattering_by_density_of_states_microvolt_per_K": {"300 K": [601, 403, 211, 46], "600 K": [710, 512, 314, 124], "900 K": [770, 572, 374, 179]}, "conductivity_over_relaxation_time_1e18_per_ohm_m_s": {"300 K": [0.0078, 0.078, 0.75, 5.7], "600 K": [0.0038, 0.038, 0.38, 3.2], "900 K": [0.0024, 0.024, 0.23, 2.1]}, "fermi_level_below_the_valence_band_top_eV": {"300 K": [-0.14, -0.08, -0.02, 0.06], "600 K": [-0.36, -0.25, -0.13, 0.0], "900 K": [-0.61, -0.43, -0.25, -0.07]}, "conductivity_mass_in_electron_masses": {"300 K": [3.6, 3.6, 3.7, 4.9], "600 K": [7.4, 7.4, 7.5, 8.8], "900 K": [12, 12, 12, 13]}, "seebeck_mass_in_electron_masses": {"300 K": [4.4, 4.4, 4.4, 4.3], "600 K": [4.5, 4.5, 4.5, 4.4], "900 K": [4.5, 4.5, 4.5, 4.4]}, "highest_power_factor_over_relaxation_time_1e10_W_per_m_K2_s": {"300 K": 9.1, "600 K": 12, "900 K": 12}, "doping_at_that_power_factor_per_cm3": {"300 K": 5e+20, "600 K": 1e+21, "900 K": 1e+21}, "seebeck_coefficient_at_that_power_factor_microvolt_per_K": {"300 K": 171, "600 K": 190, "900 K": 238}, "gap_of_these_bands_eV": 5.09}, "structure": {"cell": {"a": 12.01}, "sites": [["Y", "24c", 0.125, 0, 0.25], ["Al", "16a", 0, 0, 0], ["Al", "24d", 0.375, 0, 0.25], ["O", "96h", 0.0307, 0.0504, 0.6489]], "relaxed_in": "r²SCAN", "starting_structure": "a measured one from the Crystallography Open Database"}, "ground_state": {"method": "r²SCAN", "program": "dft", "energy_above_hull_meV_per_atom": 0, "magnetic_order": "none"}, "notes_on_the_results": {"notes": ["The bands have a gap of 5.09 eV, against a gap of 5.10 eV without spin–orbit coupling.", "Within 0.3 eV of their top, the valence bands have maxima at Γ (one valley, shared by 2 bands), at Γ (one valley, 0.02 eV lower), at Γ (one valley, shared by 3 bands, 0.14 eV lower), at H (one valley, 0.25 eV lower) and further off at other points. Valleys with a barrier of under 15 meV between them count as one.", "The highest power factor is sought among the dopings of 10¹⁷ to 10²¹ per cm³ that give the coefficient the carriers' own sign, and leave the Fermi level within 0.5 eV of the gap. At 600 and 900 K it is still rising at one of those limits."]}, "run_times": {"this_property": ["r²SCAN+SOC single point with band energies, 2 runs (80 atoms, 3×3×3 k-mesh): 17 min (bands at 8 k-points) and 17 min (bands at 31 k-points) on 16 vCPUs (AMD EPYC).", "BoltzTraP2, band interpolation and Boltzmann transport (80 atoms, 60 bands, 19 irreducible k-points): 8 s on 4 vCPUs (Intel Xeon).", "BoltzTraP2, band interpolation and search for valleys (80 atoms, 60 bands, 19 irreducible k-points): 2 s on 4 vCPUs (Intel Xeon).", "Together these used 8.9 vCPU-hours."]}}